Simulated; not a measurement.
{"formula": "Mg2P2O7", "space_group": "P2_1/c", "property": "relaxed structure and formation energy", "method": {"name": "r²SCAN", "program": "dft", "known_error": "On oxides and halides in our tests, it missed measured formation enthalpies by 0.07 eV per atom and volumes by 1% on average. Its competing phases and elements may have used any of our builds. Put on one zero, their energies agreed within 0.13 meV per atom in nine of ten, but about one magnetic run in fifty ended in another state."}, "notes": ["A learned potential took the relaxation's first steps, and DFT finished it. No distortion of lower symmetry was looked for, except any that an order of spins or orbitals brings, so the crystal may be unstable against one.", "The hull is built from a list of measured and predicted phases of these elements, in the same method. Most of those were relaxed by a learned potential and then loosely by DFT, which in a few left the potential's cell as it was.", "A label such as Mg1 counts that element's sites, in the structure's order.", "The formation energy is relative to hcp Mg, black P (measured enthalpies usually start from red P or else from white P, which lies higher) and O₂ molecules.", "The gap in r²SCAN is typically 20 to 30% too narrow, by our tests."], "structure": {"cell": {"a": 6.954, "b": 8.29, "c": 9.07, "beta": 113.76}, "sites": [["Mg", "4e", 0.1967, 0.06, 0.3235], ["Mg", "4e", 0.2677, 0.0703, 0.8904], ["P", "4e", 0.0304, 0.7258, 0.9665], ["P", "4e", 0.4422, 0.732, 0.2589], ["O", "4e", 0.019, 0.0902, 0.6563], ["O", "4e", 0.0526, 0.6114, 0.3959], ["O", "4e", 0.124, 0.236, 0.4529], ["O", "4e", 0.2501, 0.6702, 0.0992], ["O", "4e", 0.3782, 0.2412, 0.2965], ["O", "4e", 0.3848, 0.6103, 0.811], ["O", "4e", 0.4774, 0.5974, 0.3816]], "relaxed_in": "r²SCAN", "before_relaxation": {"source": "a calculated one from the Materials Project", "space_group": "P2_1/c", "cell": {"a": 6.941, "b": 8.278, "c": 9.049, "beta": 113.85}, "sites": [["Mg", "4e", 0.1991, 0.0609, 0.3258], ["Mg", "4e", 0.2671, 0.0694, 0.8901], ["P", "4e", 0.0301, 0.7262, 0.9663], ["P", "4e", 0.4426, 0.7327, 0.2596], ["O", "4e", 0.018, 0.09, 0.6556], ["O", "4e", 0.0519, 0.6115, 0.3951], ["O", "4e", 0.1247, 0.2366, 0.4536], ["O", "4e", 0.2495, 0.6723, 0.1003], ["O", "4e", 0.3788, 0.2421, 0.2967], ["O", "4e", 0.3869, 0.6099, 0.8133], ["O", "4e", 0.4778, 0.5974, 0.3814]]}}, "values": {"formation_energy_eV_per_atom": -2.772, "energy_above_hull_meV_per_atom": 0, "cohesive_energy_eV_per_atom": 5.51, "band_gap_eV": 6.12, "gap_is_direct": false, "least_direct_gap_eV": 6.17, "density_g_per_cm3": 3.09, "volume_Å3_per_atom": 10.88, "magnetic_order": "none", "dimensions_of_bonding": 3, "is_polar": false, "nearest_neighbours_Å": {"P–O": 1.5, "Mg–O": 1.96}, "neighbours": {"Mg1": "5 O at 1.96 to 2.09 Å", "Mg2": "6 O at 2.04 to 2.14 Å [MgO₆ octahedron, angles 77 to 112°]", "P1 and P2": "4 O at 1.50 to 1.61 Å", "O1, O2, O3, O5 and O7": "1 P at 1.52 to 1.53 Å and 2 Mg at 2.01 to 2.14 Å", "O4": "2 P at 1.59 and 1.61 Å (142° apart)", "O6": "1 P at 1.50 Å and 1 Mg at 1.96 Å"}, "shortest_distances_of_other_pairs_Å": {"Mg–Mg": 3.12}, "lowest_mixture_of_other_formulas": [{"formula": "Mg3(PO4)2", "space_group": "P2_1/c", "share_of_atoms": 0.591, "formation_energy_eV_per_atom": -2.855, "structure_is_from": "the Materials Project"}, {"formula": "MgP2O6", "space_group": "C2/c", "share_of_atoms": 0.409, "formation_energy_eV_per_atom": -2.593, "structure_is_from": "the Materials Project"}], "energy_above_that_mixture_meV_per_atom": -24}, "measured": ["The measured standard entropy is 14.08 J/(K·mol of atoms), at 298 K, by adiabatic calorimetry (quoted by Garcia-Curiel, thesis, 2013).", "Measured: density 3.058 g/cm³ (monoclinic).", "Measured: density 3.06 g/cm³ (monoclinic).", "Measured: volume 10.82 Å³/atom (296 K, diffraction).", "Measured: volume 10.84 Å³/atom (diffraction)."], "notes_on_the_results": {"notes": ["Through its 5 O, Mg1 shares edges with 2 Mg, and corners with 5 P. Through its 6 O, Mg2 shares edges with 3 Mg, and corners with 6 P. Through its 4 O, P1 shares corners with 6 Mg and 1 P (P–O–P 142°). Through its 4 O, P2 shares corners with 5 Mg and 1 P (P–O–P 142°).", "Another structure of this formula, one from the Materials Project in space group C2/m, lies 4 meV per atom above the crystal, which counts as a tie, and its volume is about 2% smaller.", "The relaxed crystal is itself among the listed phases, one from the Materials Project, and the Materials Project or the COD lists a sample in its space group.", "No moments survive from a start with parallel spins.", "The band gap is indirect, from the zone-boundary point k = (0.5, 0, 0) to Γ. The least direct gap lies at Γ. Here k is in the reciprocal axes of the conventional cell."]}, "run_times": {"relaxation_and_ground_state": ["The learned potential PET-MAD, first guess at the structure, which DFT may not use (44 atoms): 13 s on 4 vCPUs (AMD EPYC).", "r²SCAN single point, 2 runs (44 atoms): 14 s (24 k-points, spin-polarised) and 22 s (90 k-points) on 16 vCPUs (AMD EPYC).", "r²SCAN relaxation (44 atoms, 24 k-points, 5 steps): 13 s on 16 vCPUs (AMD EPYC).", "r²SCAN single point with band energies, 2 runs (44 atoms, 24 k-points): 13 s (bands at 21 k-points) and 36 s (bands at 75 k-points) on 16 vCPUs (AMD EPYC).", "Together these used 27 vCPU-minutes."]}}